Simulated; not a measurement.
{"film": "amorphous InGaZnO₄ of low density (4.75 g/cm³)", "defect": "an oxygen vacancy", "method": "Plane-wave PAW DFT in VASP 6.6.1, with the potentials In_d, Ga_d_GW, Zn, O and H, at 450 eV, in a periodic amorphous cell of about 72 metal atoms, made self-consistent at the one k-point (¼, ¼, ¼). Each run begins with a rough one in PBEsol, which in a charged cell gives a BRMIX warning, as it starts from neutral atoms. Every run is a single point at a structure that r²SCAN relaxed in our DFT code, in a cell that a learned potential had quenched. A defect's structure is a minimum from a search about one site. It needn't be the lowest there, nor its charge the stable one. The cell has one defect for about 100 O, and a uniform background cancels any charge. Its O are matched to the perfect film's by the least movement, which also names any vacant site, and a distance from the defect is from the nearest of that site and its H. The O K edge is the absorption of X-rays by one O's 1s electron, in the dipole approximation, as the mean of three polarisations. The cell is made self-consistent, without spin, with a whole 1s electron or half of one taken from that O and from the cell, in the meta-GGA r²SCAN or LAK. With that density held, the empty levels are found at four special k-points. A line's energy is its level, plus the cost in total energy of the whole hole in the same functional, plus one constant for each method, which puts crystalline ZnO's highest peak at 537.6 eV, the median of seven published spectra, which span 1.1 eV. Lines are Gaussians, 1 eV wide at half height, and there are no vibrations or excitations of a second electron. Everything is for 528 to 548 eV. The edge is where the cross-section first reaches 0.25 Mb, the mean energy is weighted by it, and a peak is a maximum that stands out by 3% of the highest. An initial-state shift is the depth of r²SCAN's 1s level with no hole, less the mean in the perfect cell. For that, the levels of the half of the atoms that lie furthest from the defect are aligned with the perfect cell's. The O is the hydroxyl's, or at a vacancy the one within 4 Å whose level the vacancy changes most, up or down. It's compared with the O at the same site of the perfect film. A film's spectrum would be the mean over all its O. In, Ga and Zn count as bonded to O within 2.65, 2.35 and 2.5 Å, and to H within 2.45, 2.2 and 2.25, and H to O within 1.3.", "film's_making": "The film is modelled by 8 cubic, periodic and stoichiometric cells of 168 atoms, with no surface and no hydrogen of their own. A learned potential cooled each from a melt, at 10 K/ps from 1,900 to 700 K, in a swollen box that it then released, which left it less dense, with wider voids. r²SCAN relaxed the cells to zero pressure, though a cube keeps a shear stress of about 1 GPa, and aged them: it put a vacancy (neutral, and +2) or a proton at each O, or a hydride beside each metal atom, relaxed, undid that and relaxed again, and kept any form that was over 0.04 eV lower with no O–O or metal–metal bond. A wider search can still find lower ones. A sputtered or ALD film isn't made so, and its structure may differ.", "known_errors": "At three sites in r²SCAN with a whole hole, a 3×3×3 mesh in place of the four k-points changed the cross-section by 1% on average, and moved the edge and peaks by at most 0.1 eV, though a faint peak can come or go. No larger cell was tried, and no second code has repeated a spectrum.", "lab_check": "Six measured peaks of crystalline β-Ga₂O₃, In₂O₃ and Mg(OH)₂ were compared with our nearest ones. On the scale that we had fixed beforehand, from the highest peaks of ZnO and MgO, r²SCAN's with a whole hole were 1.0 eV off on average, or 30% of the peaks' spacing, which misses our bar of 15%. That matched different peaks of MgO, so after seeing the spectra we set the scale here on ZnO alone. On it the miss is 0.5 eV (15%) with a whole hole in either functional, which is no fresh test. Half a hole does as well on the oxides, but gives no separate first peak in the hydroxide. The heights weren't checked, and we found no measured spectrum of a film like these or of a defect.", "series": "O K edges: oxygen vacancies in amorphous InGaZnO₄ of low density (4.75 g/cm³)", "cell": {"name": "cell 8, site 152", "atoms_with_no_defect": "In24 Ga24 Zn24 O96", "side_Å": 13.98, "film's_density_g/cm³": 4.75}, "charge": "0", "metals_about_the_vacant_site_in_the_perfect_film": "In2Zn", "atoms_within_4_Å_of_the_defect_or_described_below,_by_their_numbers_in_this_cell,_xyz_in_Å": "the vacant site: 0.00 0.00 0.00; Zn 52: -0.08 -0.22 1.59; In 11: 1.85 -0.21 -0.21; In 21: -1.69 1.76 -0.30; O 86: -1.94 0.49 1.49; O 123: 1.49 0.04 -2.37; O 101: 2.41 1.67 0.60; Ga 37: -0.24 0.01 -3.01; O 73: -1.26 1.49 -2.41; O 76: -0.27 3.17 0.36; O 117: -3.29 0.32 -0.78; O 82: 0.23 0.02 3.45; Ga 26: -3.37 -0.54 0.81; O 87: -1.72 -1.08 -3.06; O 158: 3.79 -0.98 0.04; O 155: -3.00 -2.30 1.12; In 12: 1.50 3.35 1.49", "O": "atom 86", "is": "the most changed O within 4 Å", "neighbours_(and_how_many_O_each_metal_has)": "Ga at 1.89 Å (4 O), Zn at 2.00 Å (2 O), Zn at 2.13 Å (4 O), In at 2.21 Å (5 O)", "from_the_defect_Å": 2.5, "in_the_perfect_film": "Ga at 1.86 Å (4 O), Zn at 2.00 Å (3 O), Zn at 2.06 Å (4 O), In at 2.32 Å (6 O)", "moved_from_there_Å": 0.39, "initial-state_shift_in_r²SCAN_eV": 0.36, "of_which_the_change_from_the_perfect_film_eV": 0.5, "absorption_in_the_perfect_film": {"cross-section_in_Mb_at_every_0.5_eV_from_528_eV": {"r²SCAN, whole hole": "0.00 0.00 0.00 0.00 0.00 0.01 0.05 0.12 0.24 0.39 0.63 0.83 0.85 0.79 0.78 0.79 0.79 0.87 1.01 1.18 1.22 1.01 0.76 0.61 0.51 0.43 0.37 0.36 0.38 0.39 0.38 0.36 0.34 0.32 0.32 0.32 0.32 0.33 0.32 0.32 0.33", "r²SCAN, half a hole": "0.00 0.00 0.00 0.00 0.01 0.04 0.09 0.15 0.24 0.38 0.56 0.69 0.73 0.77 0.77 0.75 0.80 0.89 0.97 1.23 1.54 1.50 1.15 0.89 0.73 0.60 0.52 0.51 0.52 0.50 0.47 0.44 0.41 0.40 0.38 0.38 0.39 0.38 0.37 0.38 0.39", "LAK, whole hole": "0.00 0.00 0.00 0.00 0.00 0.02 0.06 0.13 0.25 0.41 0.64 0.78 0.79 0.77 0.77 0.78 0.78 0.85 1.00 1.14 1.14 0.95 0.71 0.56 0.48 0.43 0.37 0.35 0.37 0.38 0.37 0.36 0.33 0.32 0.32 0.32 0.32 0.33 0.32 0.32 0.33"}, "peaks_in_eV_(and_Mb)": {"r²SCAN, whole hole": "533.8 (0.86), 537.8 (1.23)", "r²SCAN, half a hole": "538.2 (1.59)", "LAK, whole hole": "537.7 (1.17)"}, "edge_eV": {"r²SCAN, whole hole": 532.05, "r²SCAN, half a hole": 532.06, "LAK, whole hole": 532.0}, "mean_energy_eV": {"r²SCAN, whole hole": 538.48, "r²SCAN, half a hole": 538.87, "LAK, whole hole": 538.47}}, "absorption_with_the_defect": {"cross-section_in_Mb_at_every_0.5_eV_from_528_eV": {"r²SCAN, whole hole": "0.00 0.00 0.00 0.00 0.00 0.01 0.07 0.23 0.44 0.58 0.68 0.77 0.74 0.72 0.73 0.75 0.75 0.74 0.78 0.94 1.12 1.04 0.78 0.65 0.61 0.52 0.41 0.35 0.36 0.39 0.37 0.36 0.39 0.36 0.33 0.34 0.32 0.31 0.30 0.30 0.33", "r²SCAN, half a hole": "0.00 0.00 0.00 0.00 0.00 0.03 0.13 0.33 0.49 0.56 0.66 0.68 0.68 0.75 0.84 0.84 0.79 0.74 0.79 1.00 1.30 1.36 1.09 0.88 0.83 0.70 0.54 0.50 0.53 0.50 0.46 0.48 0.46 0.42 0.41 0.39 0.37 0.35 0.33 0.35 0.38", "LAK, whole hole": "0.00 0.00 0.00 0.00 0.00 0.02 0.10 0.28 0.46 0.57 0.68 0.73 0.69 0.69 0.72 0.74 0.72 0.71 0.81 0.96 1.04 0.93 0.74 0.65 0.59 0.49 0.38 0.33 0.36 0.39 0.36 0.37 0.38 0.34 0.33 0.33 0.32 0.31 0.29 0.30 0.33"}, "peaks_in_eV_(and_Mb)": {"r²SCAN, whole hole": "533.6 (0.78), 538.1 (1.13), 542.5 (0.39)", "r²SCAN, half a hole": "535.2 (0.85), 538.3 (1.39)", "LAK, whole hole": "533.4 (0.73), 537.9 (1.04), 542.4 (0.39)"}, "edge_eV": {"r²SCAN, whole hole": 531.55, "r²SCAN, half a hole": 531.32, "LAK, whole hole": 531.43}, "mean_energy_eV": {"r²SCAN, whole hole": 538.44, "r²SCAN, half a hole": 538.7, "LAK, whole hole": 538.4}}, "change_from_the_perfect_film_eV": {"edge": {"r²SCAN, whole hole": -0.49, "r²SCAN, half a hole": -0.74, "LAK, whole hole": -0.57}, "mean energy": {"r²SCAN, whole hole": -0.04, "r²SCAN, half a hole": -0.17, "LAK, whole hole": -0.07}}, "run_times": ["r²SCAN ground state, with core levels and field gradients, in VASP, 2 runs (167 to 168 atoms): 868 to 1,227 s each on 16 vCPUs (AMD EPYC, Intel Xeon).", "r²SCAN single point with a core hole, and its absorption at that density, in VASP, 2 runs (167 to 168 atoms): 2,520 to 4,681 s each on 16 vCPUs (Intel Xeon).", "r²SCAN single point with half a core hole, and its absorption at that density, in VASP, 2 runs (167 to 168 atoms): 2,965 to 3,710 s each on 16 vCPUs (AMD EPYC).", "LAK single point with a core hole, and its absorption at that density, in VASP, 2 runs (167 to 168 atoms): 3,696 to 3,708 s each on 16 vCPUs (AMD EPYC, Intel Xeon).", "LAK ground state, with core levels and field gradients, in VASP, 2 runs (167 to 168 atoms): 1,196 to 1,357 s each on 16 vCPUs (AMD EPYC, Intel Xeon)."]}